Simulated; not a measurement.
{"formula": "Au5As3", "space_group": "Amm2", "property": "electric field gradients and quadrupole couplings", "method": {"name": "r²SCAN", "program": "dft", "known_error": "These runs use's own PAW data, which differ from the ground state's."}, "notes": ["The gradients are for atoms at rest. Vzz is the tensor's principal value of largest size. A coupling is the size of eQVzz/h, for the isotope's tabulated quadrupole moment Q (Stone, IAEA, INDC(NDS)-0833, 2021). A site's number counts its element's sites in the structure's order.", "Spin–orbit coupling is left out, which can move the gradients at and beside Au. In our tests it moved some heavy elements' by next to nothing, and Bi's in Bi₂Se₃ by over half."], "caution": "Some of these results are doubtful; see the notes after them.", "structure": {"cell": {"a": 6.806, "b": 5.87, "c": 15.637}, "sites": [["Au", "2a", 0, 0, 0.0009], ["Au", "2a", 0, 0, 0.5], ["Au", "8f", 0.2078, 0.2494, 0.6342], ["Au", "8f", 0.2792, 0.2498, 0.3916], ["As", "4d", 0, 0.2089, 0.2831], ["As", "4e", 0.5, 0.2078, 0.0267], ["As", "4e", 0.5, 0.2084, 0.7408]], "relaxed_in": "r²SCAN", "starting_structure": "a calculated one from the Alexandria database"}, "values": {"sites": {"Au1": {"Vzz_1e21_V_per_m2": -5.79, "asymmetry": 0.92, "Vzz_axis": "along b (towards a neighbouring Au)", "isotope": "197Au", "quadrupole_coupling_size_MHz": 76.6, "highest_NQR_line_MHz": 43.4}, "Au2": {"Vzz_1e21_V_per_m2": 6.8, "asymmetry": 0.9, "Vzz_axis": "along a", "isotope": "197Au", "quadrupole_coupling_size_MHz": 90.0, "highest_NQR_line_MHz": 50.7}, "Au3": {"Vzz_1e21_V_per_m2": -8.72, "asymmetry": 0.88, "Vzz_axis": "at 17° to its shortest bond (to As)", "isotope": "197Au", "quadrupole_coupling_size_MHz": 115, "highest_NQR_line_MHz": 64.7}, "Au4": {"Vzz_1e21_V_per_m2": -8.71, "asymmetry": 0.31, "Vzz_axis": "towards a neighbouring As", "isotope": "197Au", "quadrupole_coupling_size_MHz": 115, "highest_NQR_line_MHz": 58.5}, "As1": {"Vzz_1e21_V_per_m2": 1.87, "asymmetry": 0.6, "isotope": "75As", "quadrupole_coupling_size_MHz": 14.1, "highest_NQR_line_MHz": 7.45}, "As2": {"Vzz_1e21_V_per_m2": 1.76, "asymmetry": 0.85, "isotope": "75As", "quadrupole_coupling_size_MHz": 13.3, "highest_NQR_line_MHz": 7.39}, "As3": {"Vzz_1e21_V_per_m2": -5.39, "asymmetry": 0.13, "isotope": "75As", "quadrupole_coupling_size_MHz": 40.5, "highest_NQR_line_MHz": 20.3}}}, "ground_state": {"method": "r²SCAN", "program": "dft", "energy_above_hull_meV_per_atom": 95, "magnetic_order": "none"}, "notes_on_the_results": {"notes": ["By Löwdin's projections in the DFT code, Au2's d orbitals hold 9.79 electrons, and dxy + dx²−y² − (dxz + dyz)/2 − dz² is −0.03, with z along the axis of Vzz; Au3's d orbitals hold 9.66 electrons, and dxy + dx²−y² − (dxz + dyz)/2 − dz² is +0.06, with z along the axis of Vzz; Au4's d orbitals hold 9.66 electrons, and dxy + dx²−y² − (dxz + dyz)/2 − dz² is +0.14, with z along the axis of Vzz. These counts move charge from anions to cations, so they compare only between sites with like neighbours, and to about 0.03 electron. A positive imbalance makes Vzz more positive, but uneven p orbitals, which aren't counted, often outweigh it.", "The gradient at Au1, Au2, Au3 and Au4 is less sure than the known error says. Those of linear gold(I) were 11 to 38% too small, and those of square-planar gold(III) up to 1.9 mm/s off, most of all where the measured one is near zero.", "At As1, As2 and As3, a coarser mesh of k-points may change the gradient by up to a quarter, or by 0.04 × 10²¹ V/m² where it is small.", "Where the asymmetry is near 1, Vzz's sign and axis say little."]}, "run_times": {"this_property": ["r²SCAN single point with electric field gradients (16 atoms, 576 k-points): 2.9 min on 4 vCPUs (Intel Xeon).", "r²SCAN single point with electric field gradients on a coarser k-mesh as a check (16 atoms, 320 k-points): 3.0 min on 4 vCPUs (Intel Xeon).", "r²SCAN single point (16 atoms, 320 k-points): 59 s on 16 vCPUs (Intel Xeon).", "Together these used 39 vCPU-minutes."]}}